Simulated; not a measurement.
{"formula": "TlIn3Br8", "space_group": "C2/m", "property": "refractive index and optical absorption", "method": {"name": "r²SCAN+rVV10 by independent particles, moved to HSE06's gap, without excitons, local fields, phonons or spin–orbit coupling", "program": "dft", "known_error": "In our tests on 54 crystals with direct gaps over 1.2 eV, it missed the refractive index measured below the gap by 3% on average, while Abbe numbers were about a quarter too high, and absorption near the edge was often only half the measured."}, "notes": ["If p, d or f levels of Tl form a band edge, spin–orbit coupling mixes them, which can brighten a weak or forbidden transition, though not one that parity forbids, and can shrink the spread between polarisations.", "The onsets share the error of HSE06's gap. In our tests on 31 oxides and halides of Zn, Cd, Ga, In, Ge, Sn or Sb, HSE06's gap was nearly always narrower than the measured one, by 0.55 eV on average.", "In our tests on five halides of Tl or Pb, HSE06's gap with the coupling was 0.4 to 1.0 eV narrower than the measured one.", "Coordinates of k are in the reciprocal axes of the conventional cell.", "The remaining notes are on the crystal's structure and ground state.", "Without spin–orbit coupling, the gap in r²SCAN+rVV10 of a halide of Tl or Pb is typically about 10% too narrow."], "caution": "The crystal's structure or ground state is in some doubt; see the notes after the results.", "structure": {"cell": {"a": 10.476, "b": 7.847, "c": 10.732, "beta": 89.94}, "sites": [["Tl", "2a", 0, 0, 0], ["In", "2c", 0, 0, 0.5], ["In", "4i", 0.4305, 0, 0.2506], ["Br", "4i", 0.314, 0, 0.4556], ["Br", "4i", 0.3165, 0, 0.0445], ["Br", "8j", 0.071, 0.2372, 0.251]], "relaxed_in": "r²SCAN+rVV10", "starting_structure": "a calculated one from the Alexandria database"}, "values": {"refractive_index_at_long_wavelengths": 1.95, "electronic_permittivity": 3.78, "refractive_index_at_589_nm": 2.02, "refractive_index_at_589_nm_by_polarisation": {"along b": 1.98, "at 17° from a": 2.03, "at 17° from c": 2.06}, "birefringence_at_long_wavelengths": 0.07, "birefringence_at_589_nm": 0.082, "abbe_number": 16, "onset_of_direct_absorption_at_1_per_μm_eV": 3.37, "onset_above_band_gap_eV": 0.03, "onset_of_direct_absorption_at_10_per_μm_eV": 4.32, "direct_absorption_at_589_nm_per_μm": 0, "efficiency_of_an_ideal_solar_cell_0.5_μm_thick_by_direct_absorption_percent": 1.8}, "ground_state": {"method": "r²SCAN+rVV10", "program": "dft", "energy_above_hull_meV_per_atom": 65, "magnetic_order": "none"}, "notes_on_the_results": {"notes": ["Every transition is moved up by 0.59 eV, which makes the least direct gap 3.35 eV, as in HSE06. That is also its band gap, to within 0.02 eV.", "The transition across r²SCAN+rVV10's least direct gap, at a point near k = (0.33, 0, −0.17), is weak: its Kane energy 2|p|²/m is 0.67 eV, as a mean over polarisations. The first transition at that point whose mean Kane energy is 1 eV or more lies 1.42 eV higher.", "Some polarisation reaches 1 per μm at 3.35 eV, and at 3.70 eV all of them do, a spread of 0.34 eV. The first polarisation lies at 31° from a and the last along b, 90° apart.", "Up to 10 eV, the mean ε₂, smoothed by 0.1 eV, has peaks of 3.3 at 5.0 eV and 5.8 at 6.6 eV.", "The remaining notes are on the crystal's structure and ground state.", "The crystal's relaxation moved far from the starting structure."]}, "run_times": {"this_property": ["HSE06 single point with band energies (12 atoms, 30 k-points, bands at 6 k-points): 24 s on 16 vCPUs (Intel Xeon).", "r²SCAN+rVV10 single point with independent-particle optics (12 atoms, 48 k-points, 24-point k-mesh for the optics, 129 bands, k·p interpolation between the k-points): 1.7 min on 4 vCPUs (Intel Xeon).", "r²SCAN+rVV10 single point with independent-particle optics (12 atoms, 48 k-points, 1 k-point for the optics, 30 empty bands): 48 s on 4 vCPUs (Intel Xeon).", "Together these used 16 vCPU-minutes."]}}